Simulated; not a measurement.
{"formula": "NiCoSe4", "space_group": "C2/m", "property": "electric field gradients and quadrupole couplings", "method": {"name": "r²SCAN+rVV10", "program": "our DFT code", "known_error": "In our tests on 74 crystals, 83 quadrupole couplings of various elements lay typically 10% from the measured ones, and within 25% four times in five, though small ones can be far off."}, "notes": ["The gradients are for atoms at rest. Vzz is the tensor's principal value of largest size. A coupling is the size of eQVzz/h, for the isotope's tabulated quadrupole moment Q (Stone, IAEA, INDC(NDS)-0833, 2021). A site's number counts its element's sites in the structure's order.", "The gradient at Ni is less sure than the known error says. In our repeats of gradients over 0.3 × 10²¹ V/m² that passed our other checks, our DFT code's and VASP's sizes differed by over a quarter at 17 of 48 sites of Ni and 12 of 44 of Ir, against 4% of all others."], "caution": "Some of these results are doubtful; see the notes after them.", "values": {"sites": {"Ni": {"Vzz_1e21_V_per_m2": 1.31, "asymmetry": 0.25, "isotope": "61Ni", "quadrupole_coupling_size_MHz": 5.12, "highest_NQR_line_MHz": 2.59}, "Co": {"Vzz_1e21_V_per_m2": 2.4, "asymmetry": 0.35, "Vzz_axis": "at 55° to its shortest bond (to Se)", "isotope": "59Co", "quadrupole_coupling_size_MHz": 24.4, "highest_NQR_line_MHz": 5.16}, "Se1": {"Vzz_1e21_V_per_m2": 10.7, "asymmetry": 0.24}, "Se2": {"Vzz_1e21_V_per_m2": -8.96, "asymmetry": 0.85}}}, "structure": {"cell": {"a": 11.712, "b": 3.52, "c": 6.1, "beta": 121.41}, "sites": [["Ni", "2a", 0, 0, 0], ["Co", "2d", 0, 0.5, 0.5], ["Se", "4i", 0.1214, 0, 0.4581], ["Se", "4i", 0.3791, 0, 0.0492]], "relaxed_in": "r²SCAN+rVV10", "starting_structure": "a calculated one from the Alexandria database"}, "ground_state": {"method": "r²SCAN+rVV10", "program": "our DFT code", "energy_above_hull_meV_per_atom": 14, "magnetic_order": "none"}, "notes_on_the_results": {"notes": ["By Löwdin's projections, Co's d orbitals hold 7.84 electrons, and dxy + dx²−y² − (dxz + dyz)/2 − dz² is +0.02, with z along the axis of Vzz. These counts move charge from anions to cations, so they compare only between sites with like neighbours, and to about 0.03 electron. A positive imbalance makes Vzz more positive, but uneven p orbitals, which aren't counted, often outweigh it.", "At Ni, Se1 and Se2, a coarser mesh of k-points may change the gradient by up to a quarter, or by 0.04 × 10²¹ V/m² where it is small.", "Where the asymmetry is near 1, Vzz's sign and axis say little."]}, "run_times": {"this_property": ["Our DFT code, r²SCAN+rVV10 single point with electric field gradients, 2 runs (6 atoms): 18 s (1,980 k-points) and 31 s (3,888 k-points) on 16 vCPUs (AMD EPYC).", "Our DFT code, r²SCAN+rVV10 single point (6 atoms, 960 k-points): 15 s on 16 vCPUs (AMD EPYC).", "Together these used 17 vCPU-minutes."]}}